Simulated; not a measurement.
{"formula": "YCuZn4", "space_group": "Pmma", "property": "electric field gradients and quadrupole couplings", "method": {"name": "r²SCAN", "program": "dft", "known_error": "In our tests on 74 crystals, 83 quadrupole couplings of various elements lay typically 10% from the measured ones, and within 25% four times in five, though small ones can be far off."}, "notes": ["The gradients are for atoms at rest. Vzz is the tensor's principal value of largest size. A coupling is the size of eQVzz/h, for the isotope's tabulated quadrupole moment Q (Stone, IAEA, INDC(NDS)-0833, 2021). A site's number counts its element's sites in the structure's order."], "caution": "Some of these results are doubtful; see the notes after them.", "structure": {"cell": {"a": 7.202, "b": 4.01, "c": 6.836}, "sites": [["Y", "2e", 0.25, 0, 0.3768], ["Cu", "2e", 0.25, 0, 0.784], ["Zn", "2a", 0, 0, 0], ["Zn", "2f", 0.25, 0.5, 0.0463], ["Zn", "4j", 0.0607, 0.5, 0.6913]], "relaxed_in": "r²SCAN", "starting_structure": "a calculated one from the Alexandria database"}, "values": {"sites": {"Y": {"Vzz_1e21_V_per_m2": 3.7, "asymmetry": 0.24}, "Cu": {"Vzz_1e21_V_per_m2": 1.7, "asymmetry": 0.08, "Vzz_axis": "along c", "isotope": "63Cu", "quadrupole_coupling_size_MHz": 9.02, "highest_NQR_line_MHz": 4.52}, "Zn1": {"Vzz_1e21_V_per_m2": -4.63, "asymmetry": 0.17, "isotope": "67Zn", "quadrupole_coupling_size_MHz": 13.7, "highest_NQR_line_MHz": 4.07}, "Zn2": {"Vzz_1e21_V_per_m2": 3.4, "asymmetry": 0.08, "isotope": "67Zn", "quadrupole_coupling_size_MHz": 10.0, "highest_NQR_line_MHz": 3.01}, "Zn3": {"Vzz_1e21_V_per_m2": 2.51, "asymmetry": 0.01, "isotope": "67Zn", "quadrupole_coupling_size_MHz": 7.4, "highest_NQR_line_MHz": 2.22}}}, "ground_state": {"method": "r²SCAN", "program": "dft", "energy_above_hull_meV_per_atom": 65, "magnetic_order": "none"}, "notes_on_the_results": {"notes": ["By Löwdin's projections, Cu's d orbitals hold 9.78 electrons, and dxy + dx²−y² − (dxz + dyz)/2 − dz² is +0.02, with z along the axis of Vzz. These counts move charge from anions to cations, so they compare only between sites with like neighbours, and to about 0.03 electron. A positive imbalance makes Vzz more positive, but uneven p orbitals, which aren't counted, often outweigh it.", "At Y, Zn1, Zn2 and Zn3, a coarser mesh of k-points may change the gradient by up to a quarter, or by 0.04 × 10²¹ V/m² where it is small."]}, "run_times": {"this_property": ["r²SCAN single point with electric field gradients (12 atoms, 980 k-points): 37 s on 16 vCPUs (Intel Xeon).", "r²SCAN single point with electric field gradients (12 atoms, 450 k-points): 33 s on 4 vCPUs (Intel Xeon).", "r²SCAN single point (12 atoms, 450 k-points): 52 s on 4 vCPUs (Intel Xeon).", "Together these used 16 vCPU-minutes."]}}